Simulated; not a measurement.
{"series": "Core levels after a step on several surfaces: first TaCl₅ binds at X–H and loses Cl as HCl; and in this step the grafted group loses Cl as HCl to another X–H", "what_changes": "the surface", "about": "These values are gathered from the members' own records, and the series may have further members that aren't given here. A pair of members is compared in the methods that have both. The methods disagree on it if two put it in opposite orders, each by more than any stated margin, and it's otherwise too close to tell if one is within that margin. Signs are counted likewise. A percentage is null where the mean size is within the margin. Agreement between methods doesn't show that they're right.", "quantities": [{"quantity": "Ta 4f7/2 binding energy from the clean face's vacuum level, in eV", "methods_and_checks": ["Plane-wave PAW DFT in VASP 6.6.1, as the difference of total energies with and without a core hole, corrected on a surface for the hole's periodic images. Each functional takes the same structure, which r²SCAN+rVV10 in our DFT code relaxed, mostly from a learned potential's proposal. Each element's binding energies are tied to one measured line, so the functionals' agreement on their size shows little, and it's their changes between members that test them. The runs have a frozen core, and on our test molecules r²SCAN's 2p shifts of Al, Si, P and S were on average 6 to 7% larger than all-electron PySCF's, by up to 0.6 eV, and some metals' were off by as large a share or more. A small shift whose initial- and final-state parts nearly cancel can be off by a larger one. A member with unlike atoms of an element gives the sort that its note names. Unless the quantity names an element, that atom can be of another element from one member to the next, as the one that binds comes first. Outside metals each face has its own zero, its vacuum level, so a change of binding energy between faces includes that of their potentials, and spectra wouldn't show it as it stands. Members can differ in their site and coverage, and their own records have the known errors."], "members": [{"member": "amorphous SiO₂ with 4.1 OH per nm²", "note": "4f7/2 of Ta in Cl3Ta, bonded to 3 Cl, and to 2 O of the surface; its sort is unchecked against measurements", "r²SCAN": 33.24, "HSE06": 33.3, "PBEsol": 32.6}, {"member": "amorphous Ta₂O₅ with 4.7 OH per nm²", "note": "4f7/2 of Ta in Cl3Ta, bonded to 3 Cl, and to 3 O of the surface; its sort is unchecked against measurements", "r²SCAN": 30.65, "HSE06": 30.7, "PBEsol": 30.07}, {"member": "hydroxylated α-Al₂O₃(0001), with 15.3 bridging OH per nm²", "note": "4f7/2 of Ta in Cl3Ta, bonded to 3 Cl, and to 3 O of the surface; its own record has a doubt; its sort is unchecked against measurements", "r²SCAN": 30.62, "HSE06": 30.67, "PBEsol": 30.0}], "agreement": {"margin": 0.1, "all methods": {"on_each_member's_sign": {"agree": 3, "disagree": 0}, "on_each_pair's_order": {"agree": 2, "disagree": 0, "too_close_to_tell": 1}}, "HSE06 against r²SCAN": {"on_each_member's_sign": {"agree": 3, "disagree": 0}, "on_each_pair's_order": {"agree": 2, "disagree": 0, "too_close_to_tell": 1}, "mean_difference": 0.0533, "mean_absolute_difference_as_percent_of_the_mean_size": 0.2, "mean_absolute_difference_in_changes_between_members_as_percent_of_their_mean_size": 0.4}, "PBEsol against r²SCAN": {"on_each_member's_sign": {"agree": 3, "disagree": 0}, "on_each_pair's_order": {"agree": 2, "disagree": 0, "too_close_to_tell": 1}, "mean_difference": -0.613, "mean_absolute_difference_as_percent_of_the_mean_size": 1.9, "mean_absolute_difference_in_changes_between_members_as_percent_of_their_mean_size": 2.3}}}, {"quantity": "Cl 2p3/2 binding energy from the clean face's vacuum level, in eV", "methods_and_checks": ["Plane-wave PAW DFT in VASP 6.6.1, as the difference of total energies with and without a core hole, corrected on a surface for the hole's periodic images. Each functional takes the same structure, which r²SCAN+rVV10 in our DFT code relaxed, mostly from a learned potential's proposal. Each element's binding energies are tied to one measured line, so the functionals' agreement on their size shows little, and it's their changes between members that test them. The runs have a frozen core, and on our test molecules r²SCAN's 2p shifts of Al, Si, P and S were on average 6 to 7% larger than all-electron PySCF's, by up to 0.6 eV, and some metals' were off by as large a share or more. A small shift whose initial- and final-state parts nearly cancel can be off by a larger one. A member with unlike atoms of an element gives the sort that its note names. Unless the quantity names an element, that atom can be of another element from one member to the next, as the one that binds comes first. Outside metals each face has its own zero, its vacuum level, so a change of binding energy between faces includes that of their potentials, and spectra wouldn't show it as it stands. Members can differ in their site and coverage, and their own records have the known errors."], "members": [{"member": "amorphous SiO₂ with 4.1 OH per nm²", "note": "2p3/2 of Cl in Cl3Ta, bonded to Ta; the mean of 1 at 204.86 and 2 at 205.50 in r²SCAN; its sort is unchecked against measurements", "r²SCAN": 205.29, "HSE06": 205.34, "PBEsol": 205.26}, {"member": "amorphous Ta₂O₅ with 4.7 OH per nm²", "note": "2p3/2 of Cl in Cl3Ta, bonded to Ta; its sort is unchecked against measurements", "r²SCAN": 202.58, "HSE06": 202.6, "PBEsol": 202.61}, {"member": "hydroxylated α-Al₂O₃(0001), with 15.3 bridging OH per nm²", "note": "2p3/2 of Cl in Cl3Ta, bonded to Ta; the mean of 2 at 202.59 and 1 at 203.25 in r²SCAN; its own record has a doubt; its sort is unchecked against measurements", "r²SCAN": 202.81, "HSE06": 202.84, "PBEsol": 202.82}], "agreement": {"margin": 0.1, "all methods": {"on_each_member's_sign": {"agree": 3, "disagree": 0}, "on_each_pair's_order": {"agree": 3, "disagree": 0}}, "HSE06 against r²SCAN": {"on_each_member's_sign": {"agree": 3, "disagree": 0}, "on_each_pair's_order": {"agree": 3, "disagree": 0}, "mean_difference": 0.0333, "mean_absolute_difference_as_percent_of_the_mean_size": 0.0, "mean_absolute_difference_in_changes_between_members_as_percent_of_their_mean_size": 1.1}, "PBEsol against r²SCAN": {"on_each_member's_sign": {"agree": 3, "disagree": 0}, "on_each_pair's_order": {"agree": 3, "disagree": 0}, "mean_difference": 0.00333, "mean_absolute_difference_as_percent_of_the_mean_size": 0.0, "mean_absolute_difference_in_changes_between_members_as_percent_of_their_mean_size": 2.2}}}, {"quantity": "shift from the substrate's own line, of a surface atom that the species has changed, in eV", "methods_and_checks": ["Plane-wave PAW DFT in VASP 6.6.1, as the difference of total energies with and without a core hole, corrected on a surface for the hole's periodic images. Each functional takes the same structure, which r²SCAN+rVV10 in our DFT code relaxed, mostly from a learned potential's proposal. Each element's binding energies are tied to one measured line, so the functionals' agreement on their size shows little, and it's their changes between members that test them. The runs have a frozen core, and on our test molecules r²SCAN's 2p shifts of Al, Si, P and S were on average 6 to 7% larger than all-electron PySCF's, by up to 0.6 eV, and some metals' were off by as large a share or more. A small shift whose initial- and final-state parts nearly cancel can be off by a larger one. A member with unlike atoms of an element gives the sort that its note names. Unless the quantity names an element, that atom can be of another element from one member to the next, as the one that binds comes first. Outside metals each face has its own zero, its vacuum level, so a change of binding energy between faces includes that of their potentials, and spectra wouldn't show it as it stands. Members can differ in their site and coverage, and their own records have the known errors."], "members": [{"member": "amorphous SiO₂ with 4.1 OH per nm²", "note": "1s of surface O bonded to Si, and to Ta of the species; its sort is unchecked against measurements", "r²SCAN": -0.58, "HSE06": -0.53, "PBEsol": -0.51}, {"member": "amorphous Ta₂O₅ with 4.7 OH per nm²", "note": "1s of surface O bonded to Ta, and to Ta of the species; its sort is unchecked against measurements", "r²SCAN": -0.59, "HSE06": -0.64, "PBEsol": -0.6}, {"member": "hydroxylated α-Al₂O₃(0001), with 15.3 bridging OH per nm²", "note": "1s of surface O bonded to 2 Al, and to Ta of the species; its own record has a doubt; its sort is unchecked against measurements", "r²SCAN": 0.28, "HSE06": 0.32, "PBEsol": 0.26}], "agreement": {"margin": 0.1, "all methods": {"on_each_member's_sign": {"agree": 3, "disagree": 0}, "on_each_pair's_order": {"agree": 2, "disagree": 0, "too_close_to_tell": 1}}, "HSE06 against r²SCAN": {"on_each_member's_sign": {"agree": 3, "disagree": 0}, "on_each_pair's_order": {"agree": 2, "disagree": 0, "too_close_to_tell": 1}, "mean_difference": 0.0133, "mean_absolute_difference_as_percent_of_the_mean_size": 9.7, "mean_absolute_difference_in_changes_between_members_as_percent_of_their_mean_size": 11.5}, "PBEsol against r²SCAN": {"on_each_member's_sign": {"agree": 3, "disagree": 0}, "on_each_pair's_order": {"agree": 2, "disagree": 0, "too_close_to_tell": 1}, "mean_difference": 0.0133, "mean_absolute_difference_as_percent_of_the_mean_size": 6.9, "mean_absolute_difference_in_changes_between_members_as_percent_of_their_mean_size": 10.3}}}]}